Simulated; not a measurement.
{"formula": "LaRh2As2", "space_group": "I4/mmm", "property": "plasma frequency and Fermi velocity", "method": {"name": "r²SCAN", "program": "The DFT code and BoltzTraP2 26.3.1", "known_error": "In our tests on 28 metals, its plasma frequencies missed the measured ones by 13% in the median and were mostly too high, most of all in the magnets Fe and FeSn, at 1.7 and 2.6 times the measured."}, "notes": ["BoltzTraP2 interpolated the bands from 1237 irreducible k-points. The sums over the Fermi surface are at 300 K, without spin–orbit coupling. The plasma frequency is Drude's, unscreened. All electrons are taken to have one mean free path λ, which isn't calculated. Correlations that make electrons heavier are left out."], "caution": "The crystal's structure or ground state is in some doubt; see the notes after the results.", "structure": {"cell": {"a": 4.05, "c": 11.646}, "sites": [["La", "2a", 0, 0, 0], ["Rh", "4d", 0, 0.5, 0.25], ["As", "4e", 0, 0, 0.3702]], "relaxed_in": "r²SCAN", "starting_structure": "a calculated one from the Alexandria database"}, "values": {"plasma_frequency_eV": 4.37, "rms_fermi_velocity_1e5_m_per_s": 4.0, "resistivity_times_mean_free_path_1e-16_ohm_m2": 12.1, "lowest_plasma_frequency_eV": 4.06, "highest_plasma_frequency_eV": 4.92, "resistivity_times_mean_free_path_along_best_axis_1e-16_ohm_m2": 10.8, "resistivity_times_mean_free_path_along_worst_axis_1e-16_ohm_m2": 12.9}, "ground_state": {"method": "r²SCAN", "program": "dft", "energy_above_hull_meV_per_atom": 77, "magnetic_order": "none"}, "notes_on_the_results": {"notes": ["The plasma frequency is 4.06 eV in the ab plane and 4.92 along c, with a root mean square of 4.37. On their own k-mesh, these sums have 0.87 states per eV and atom at the Fermi level.", "The resistivity times λ is 12.9 × 10⁻¹⁶ Ω m² in the ab plane and 10.8 along c, with a harmonic mean of 12.1.", "The remaining notes are on the crystal's structure and ground state.", "The crystal lies 77 meV per atom above another structure of this formula, one from the Materials Project in space group P4/nmm."]}, "run_times": {"this_property": ["r²SCAN single point with band energies, 5 runs (5 atoms, 512 k-points): from 17 s (bands at 187 k-points) to 51 s (bands at 320 k-points) on 4 vCPUs (Intel Xeon), summing to 2.2 min.", "r²SCAN single point with band energies, 2 runs (5 atoms, 512 k-points): 13 s (bands at 1,237 k-points) and 15 s (bands at 525 k-points) on 16 vCPUs (Intel Xeon).", "BoltzTraP2, band interpolation and Boltzmann transport, 4 runs (5 atoms, 5 bands): from 8 s (87 irreducible k-points) to 14 s (1,237 irreducible k-points) on 4 vCPUs (Intel Xeon), summing to 38 s.", "Together these used 19 vCPU-minutes."]}}